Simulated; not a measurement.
{"step": "AlH3I* + ZrI3* → ZrHI3* + AlH2I*", "face": "D0₂₃-ZrAl₃(110)", "about": "Part of a network of reactions for the thermal atomic layer deposition of ZrAl3 on itself. The slab was cut from the crystal at rev-vdW-DF2's lattice (a = 4.007, c = 17.296 Å), and is 8.6 Å thick, with its lowest 57% of atoms held and Al outermost. In rev-vdW-DF2 it had the lowest surface energy of 26 endings of 5 low-index faces that aren't polar, each in its smallest cell, at chemical potentials midway between those of the film's equilibria with its two neighbouring solids. In rev-vdW-DF2's tests of this slab with Cl, CO and an adatom, a finer k-mesh than the energies' moved an energy of adsorption by up to 0.03 eV (1.9%), a wider cell (where the site was the same) by 0.01 eV (0.7%), and more held layers by 0.05 eV (3.6%), where the percentages are of those energies' mean size. The film is taken to be this form of the crystal, though it may grow in another, or be amorphous.", "method": "Plane-wave PAW DFT in our DFT code. rev-vdW-DF2 made the structures and vibrations, from starts that learned potentials proposed, and r²SCAN+rVV10, optB88-vdW and RPBE are single points on those structures. optB88-vdW is close kin to rev-vdW-DF2, so their agreement shows little, and RPBE has no dispersion, so it binds large fragments too weakly. A star marks what is adsorbed. Each fragment is alone in its cell on a clean face, where a film that grows is crowded and rough. Energies are electronic, with no zero-point energy unless they say so. The slab is Al66Zr18, with its lowest 48 atoms held, in a cell of 1.47 nm² by 25 Å, with a dipole correction. Its k-mesh is 2×2 shifted for structures and 3×3 shifted for energies, which are extrapolated from a Gaussian smearing of 0.2 eV. Each energy had a search for lower electronic states. rev-vdW-DF2's also tested for a magnet, and the other methods have spin only where it found one. Wavenumbers are with the slab held still, so by the reduced mass the stretch of a bond to one of its atoms is too low, by up to about half where that atom is much the lighter. Reactants and products are each at their lowest found, and apart, from runs that aren't among those timed here. Atoms count as bonded within 1.22 times the sum of their covalent radii plus 0.1 Å, and hollows of different stacking aren't told apart.", "search": "The learned potential PET-MAD began 36 scans and 80 guesses with the bonds half made, and refined the lowest, which it also tried at 24 other places. Another learned potential climbed from 32 copies of the lowest tops. DFT tried 2 of the lowest paths, and a lower one may exist. Moves between sites and conformers are taken to be faster than the step. One calculator jumped between all these structures, which is the likely cause of any warning on its trajectory's energy.", "known_errors": ["Against 15 barriers of small molecules on Ru, Rh, Ir and NiAl, derived from measurements (three are those of functionals that match molecular beams, one of them RPBE), the mean absolute error was 0.41 eV (46% of the mean size) in rev-vdW-DF2, 0.50 (55%) in r²SCAN+rVV10, 0.35 (39%) in optB88-vdW and 0.16 (18%) in RPBE. On average rev-vdW-DF2 put the 7 from the gas 0.56 eV (77%) too low, the 5 splittings on the surface 0.29 eV (31%) too low and the 3 recombinations 0.28 eV (22%) too high. In rev-vdW-DF2, 29 differences between them of over 0.2 eV (0.87 on average) were 58% off, and 86% had the right sign. So rev-vdW-DF2 missed our pass mark (0.2 eV and 25%, with differences under 50% off and 85% right in sign). RPBE met it. Trends between faces are barely tested. No measured case had a halogen, a precursor or a large ligand, or was on Mo or a silicide.", "In all 26 whole reactions that were checked against tabulated enthalpies (of metal halides, carbonyls and RuO₄), all four methods put the way from the gaseous precursor to the film too far uphill, by a mean 1.6 to 1.9 eV a molecule (47% to 57% of the mean size). Their spread doesn't show this error, and how it's shared among the steps is unknown.", "A random 162 steps were searched again on PET-MAD alone, about three times as hard and from another seed. In rev-vdW-DF2 its top was over 0.1 eV lower (about 14% of a typical barrier) in 24, and that much higher in 11. Only 10 of the lower ones were converged saddles that lead to the products, and those were at most 0.5 eV lower.", "As a test of the program alone, VASP made r²SCAN+rVV10 single points on the same structures for 1099 steps of smaller fragments without spin. Its barriers differed from our DFT code's by a mean 0.004 eV (0.6% of their mean size), and by at most 0.03."], "outcome": "The top is a saddle that was converged on DFT's forces, with a negative curvature along its mode. DFT relaxations from its two sides gave the structures before and after it. Those could stop at 0.05 eV/Å, so either may be a shelf and no true minimum.", "top_above_the_reactants_eV": {"rev-vdW-DF2": 0.21, "r²SCAN+rVV10": 0.19, "optB88-vdW": 0.2, "RPBE": 0.36, "range": "0.17 eV, 71% of their mean size (0.02 eV without RPBE)"}, "reaction_energy_eV": {"rev-vdW-DF2": -0.67, "r²SCAN+rVV10": -0.74, "optB88-vdW": -0.68, "RPBE": -0.64, "range": "0.10 eV, 15% of their mean size (0.07 eV without RPBE)", "signs": "agree"}, "rates": {"about": "By transition-state theory, at kT/h over the highest in free energy of the top and the two sides, with no tunnelling, diffusion or count of equivalent paths. Where two fragments meet, a constant is per site, and is to be multiplied by both coverages. The adsorbate's atoms vibrate harmonically on a rigid slab, with imaginary modes and those under 50 cm⁻¹ raised to that, which understates the entropy of what is loosely bound.", "°C": [200, 300, 400], "forward": {"rev-vdW-DF2_zero_point_change_to_the_top_eV": -0.03, "rev-vdW-DF2_prefactor_over_the_top_at_300_°C_per_s": "7.6e+12", "log10_rate_constant_per_s": {"rev-vdW-DF2": [10.9, 11.3, 11.6], "r²SCAN+rVV10": [11.2, 11.5, 11.8], "optB88-vdW": [11.0, 11.4, 11.6], "RPBE": [9.3, 10.0, 10.5], "range": [1.9, 1.5, 1.3], "range_without_RPBE": [0.3, 0.2, 0.2]}}, "backward": {"rev-vdW-DF2_zero_point_change_to_the_top_eV": -0.07, "rev-vdW-DF2_prefactor_over_the_top_at_300_°C_per_s": "1.8e+13", "log10_rate_constant_per_s": {"rev-vdW-DF2": [4.5, 6.1, 7.2], "r²SCAN+rVV10": [4.0, 5.7, 6.9], "optB88-vdW": [4.5, 6.1, 7.2], "RPBE": [3.2, 5.0, 6.3], "range": [1.3, 1.1, 0.9], "range_without_RPBE": [0.5, 0.4, 0.3]}}}, "in_rev-vdW-DF2": {"apart": {"AlH3I*": "Al to 4 Al and 1 Zr; H to 1 Al (×3); I to 1 Al", "ZrI3*": "Zr to 5 Al; I to 1 Al (×3)", "AlH2I*": "Al to 2 Al and 1 Zr; H to 1 Al (×2)", "ZrHI3*": "Zr to 4 Al and 1 Zr; H to 1 Al; I to 1 Al (×3)"}, "along_the_path": {"before": {"eV_against_the_top_on_the_structures_mesh": -0.1, "parting_Al1–H2_Å": 1.78, "forming_H2–Zr6_Å": 3.65, "bonded": "Al to 4 Al and 1 Zr; H to 1 Al (×3); I to 1 Al (×3); Zr to 5 Al"}, "top": {"eV_against_the_top_on_the_structures_mesh": 0.0, "parting_Al1–H2_Å": 2.22, "forming_H2–Zr6_Å": 3.07, "bonded": "Al to 4 Al and 1 Zr; H to 1 Al (×3); I to 1 Al (×3); Zr to 5 Al"}, "after": {"eV_against_the_top_on_the_structures_mesh": -0.75, "parting_Al1–H2_Å": 3.58, "forming_H2–Zr6_Å": 1.98, "bonded": "Al to 3 Al and 1 Zr; H to 1 Al (×3); I to 1 Al (×4); Zr to 5 Al"}}, "at_the_top": {"bonds_to_the_slab_Å": {"Al1–Al(s)": [2.74, 2.75, 2.87, 2.99], "Al1–Zr(s)": [2.81], "H2–Al(s)": [1.69], "H3–Al(s)": [1.75], "H4–Al(s)": [1.88], "I5–Al(s)": [2.83], "Zr6–Al(s)": [2.86, 2.96, 3.01, 3.16, 3.19], "I7–Al(s)": [2.8], "I9–Al(s)": [2.85]}, "own_bonds_Å": {"Al1–H3": 1.81, "Al1–H4": 1.74, "Al1–I5": 2.74, "Zr6–I7": 2.9, "Zr6–I8": 2.77, "Zr6–I9": 2.88}, "bader_charge_e": -2.09, "bader_charges_e": {"Al1": 1.28, "H2": -0.73, "H3": -0.83, "H4": -0.81, "I5": -0.68, "Zr6": 1.38, "I7": -0.6, "I8": -0.51, "I9": -0.59}, "work_function_eV": {"clean": 4.21, "with_it": 4.61}, "d_band_centre_of_the_bonded_atoms_when_clean_eV": 1.24, "largest_move_of_a_slab_atom_Å": 0.24, "wavenumbers_cm-1": "526i 16 27 34 38 41 48 52 56 70 74 91 97 156 169 197 199 234 270 554 641 681 805 1088 1247 1293 1454", "structure_Å": "Al1 0.00 0.00 1.20; H2 -0.32 2.15 1.67; H3 0.17 -1.79 1.46; H4 1.70 0.06 1.57; I5 -2.25 -0.06 2.77; Zr6 -1.30 5.05 1.50; I7 -1.62 7.71 2.62; I8 -3.51 4.04 2.84; I9 1.21 4.81 2.89; Zr(s) -0.27 0.22 -1.59; Al(s) -0.66 2.55 0.06; Al(s) -2.69 0.58 0.05; Al(s) 2.35 -0.25 -0.17; Al(s) 0.33 -2.35 -0.19; Al(s) -1.23 5.16 -1.36; Al(s) 1.31 4.68 0.05; Al(s) -1.86 7.72 -0.17; Al(s) -3.84 5.69 -0.28"}}, "run_times": ["a search for a fragment's poses with the learned potential PET-MAD (89 atoms): 224 s on 16 vCPUs (Intel Xeon).", "a search for a step's saddles with the learned potential PET-MAD (93 atoms): 3,753 s on 16 vCPUs (Intel Xeon).", "rev-vdW-DF2 search for a saddle and its ends in our DFT code, with the learned potential PET-MAD choosing the steps, 2 runs (93 atoms): 281 to 322 s each on 16 vCPUs (AMD EPYC).", "rev-vdW-DF2 relaxation of a slab in our DFT code (84 atoms): 34 s on 16 vCPUs (Intel Xeon).", "rev-vdW-DF2 single point on a slab in our DFT code, with a search for lower electronic states, 3 runs (84 to 93 atoms): 63 to 272 s each on 16 vCPUs (AMD EPYC, Intel Xeon).", "r²SCAN+rVV10 single point on a slab in our DFT code, with a search for lower electronic states, 2 runs (84 to 93 atoms): 99 to 401 s each on 16 vCPUs (AMD EPYC, Intel Xeon).", "optB88-vdW single point on a slab in our DFT code, with a search for lower electronic states, 2 runs (84 to 93 atoms): 56 to 74 s each on 16 vCPUs (AMD EPYC).", "RPBE single point on a slab in our DFT code, with a search for lower electronic states, 2 runs (84 to 93 atoms): 31 to 40 s each on 16 vCPUs (AMD EPYC).", "searches for saddles and their ends with a learned potential, and not DFT (93 atoms): 17 s on one shared H100.", "rev-vdW-DF2 force constants of an adsorbate by finite differences in our DFT code, 2 runs (93 atoms): 266 to 600 s each on 16 vCPUs (AMD EPYC, Intel Xeon)."]}